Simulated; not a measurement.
{"formula": "CrSnO4", "space_group": "Cmmm", "property": "surface energy and work function", "of": {"face": "(0 1 0)", "termination": "O, with CrSnO2 at 1.19 Å beneath it as cut"}, "method": {"name": "r²SCAN on a slab", "program": "dft", "known_error": "In our r²SCAN tests on four faces of Fe and Ni, work functions were 0.25 to 1.0 eV too low, and Fe's mean surface energy matched measurement; other magnets' are untested."}, "notes": ["The slab was started in the crystal's magnetic order, and no other was tried at the face.", "The surface stress is rough: in our test on one face of a metal, it went from 0.8 to 1.9 N/m with the mesh and the thickness.", "The moments are sizes, for each element's outermost atoms, however deep those lie. Each is within a sphere whose radius is about 0.4 of its atom's shortest bond, so a change in that bond at the face changes the value by that alone.", "The cut breaks 10.1 Sn–O (2.08 Å) bonds per nm², for the two new faces together.", "The slab's atoms weren't shaken in DFT, so any distortion that orders the orbitals at the face may have been missed. In our tests with a U on six faces whose ions have a choice of orbitals, shaking lowered two surface energies, by 12 and 23%.", "The slab is bare and stoichiometric. A learned potential (PET-OMat) chose its cut and starting positions, from which r²SCAN relaxed it. A reconstruction may have been missed, and no other thickness was tried.", "The values leave out spin–orbit coupling.", "The remaining notes are on the crystal's structure and ground state.", "Without a U, r²SCAN can turn an insulating oxide or halide with moments into a metal.", "r²SCAN can give a metal moments that are too large, or that the real one lacks, and can choose the wrong order."], "caution": "Some of these results are doubtful; see the notes after them.", "structure": {"cell": {"a": 6.502, "b": 6.549, "c": 3.053}, "sites": [["Cr", "2a", 0, 0, 0], ["Sn", "2c", 0.5, 0, 0.5], ["O", "4g", 0.2944, 0, 0], ["O", "4j", 0, 0.1817, 0.5]], "relaxed_in": "r²SCAN", "starting_structure": "a calculated one, made by putting other elements into a structure from the Materials Project or the Crystallography Open Database and relaxing it with the learned potential PET-OMat", "slab": {"atoms": 24, "thickness_A": 13.1, "surface_cell": {"a": 3.05, "b": 6.5, "gamma": 90.0}}}, "values": {"surface_energy_J_per_m2": 0.9, "work_function_eV": 6.1, "tensile_surface_stress_averaged_over_directions_N_per_m": 1.9, "outer_atoms_move_out_from_slab_middle_A": {"O": 0.01}, "moment_within_spheres_of_topmost_atoms_μB": {"Cr": 1.72}, "their_moment_within_spheres_in_the_crystal_μB": {"Cr": 1.85}}, "ground_state": {"method": "r²SCAN", "program": "dft", "energy_above_hull_meV_per_atom": 89, "magnetic_order": "ferromagnetic"}, "notes_on_the_results": {"notes": ["In r²SCAN+U (U = 1 eV on Cr) the crystal has a gap of 0.33 eV. Here it's relaxed and cut without the U, which our slabs keep only for closed shells, or for magnets with a clear gap. The slab's d or f electrons may still have settled in other orbitals than the crystal's, which isn't checked directly.", "The remaining notes are on the crystal's structure and ground state.", "Another structure of this formula, one from Alexandria in space group P2_1/c, lies 16 meV per atom below the crystal."]}, "run_times": {"this_property": ["The learned potential PET-OMat, first guess at the structure, which DFT may not use (6 atoms): 8 s on 4 vCPUs (Intel Xeon).", "The learned potential PET-OMat, screening and relaxations of candidate slabs, 3 runs (at most 96 atoms): from 39 s (1 face) to 5.7 min (13 faces) on 16 vCPUs (AMD EPYC), summing to 7.0 min.", "r²SCAN relaxation in a fixed cell, 3 runs (spin-polarised, cell with vacuum): from 33 s (18 atoms, 96 k-points, 6 steps) to 46 s (24 atoms, 72 k-points, 6 steps) on 16 vCPUs (AMD EPYC), summing to 2.0 min.", "r²SCAN single point, 6 runs (spin-polarised): from 19 s (6 atoms, 3,240 k-points) to 60 s (18 atoms, 216 k-points, cell with vacuum) on 16 vCPUs (AMD EPYC), summing to 3.3 min.", "Together these used 3.3 vCPU-hours.", "These runs were for 3 cuts of its faces together."]}}